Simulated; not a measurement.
{"formula": "LuVO4", "space_group": "P4/nbm", "property": "band gap", "method": {"name": "HSE06, without phonons or spin–orbit coupling, but for the values that name the coupling", "program": "dft", "known_error": "In our tests on 25 oxides of early transition metals to which it gave 2 to 4 eV, HSE06 missed the measured gap, mostly an edge of absorption, by 0.4 eV on average, and was usually too wide."}, "structure": {"origin_choice": 2, "cell": {"a": 5.335, "c": 4.714}, "sites": [["Lu", "2a", 0.25, 0.25, 0], ["V", "2d", 0.75, 0.25, 0.5], ["O", "8m", 0.0767, 0.9233, 0.2587]], "relaxed_in": "r²SCAN", "starting_structure": "a calculated one from the Open Quantum Materials Database"}, "values": {"band_gap_eV": 3.66, "gap_type": "direct", "valence_top_at": "Γ", "conduction_bottom_at": "Γ", "least_direct_gap_eV": 3.66, "band_gap_with_spin_orbit_eV": 3.63}, "measured": ["Measured on LuVO4 (I41/amd): band gap 3.79 eV (normal-incidence reflectance maximum).", "Measured on LuVO4 (I41/amd): band gap 3.76 eV (optical absorption).", "Measured on LuVO4 (I41/amd): band gap 3.8 eV (single crystal)."], "ground_state": {"method": "r²SCAN", "program": "dft", "energy_above_hull_meV_per_atom": 75, "band_gap_eV": 2.49, "magnetic_order": "none"}, "notes_on_the_results": {"notes": ["The gap with spin–orbit coupling is HSE06's, less the 0.03 eV that the coupling takes from the gap in r²SCAN on this structure.", "The remaining notes are on the crystal's structure and ground state.", "The crystal's relaxation began in space group P2/c with 12 atoms in the primitive cell, and ended within 0.03 Å of the higher symmetry of space group P4/nbm.", "The crystal lies 75 meV per atom above another structure of this formula, a measured one (COD 9013518) in space group I4_1/amd."]}, "run_times": {"this_property": ["HSE06 single point with band energies (12 atoms, 90 k-points, bands at 7 k-points): 20 s on 16 vCPUs (AMD EPYC).", "r²SCAN+SOC single point with band energies (12 atoms, 72 k-points, with a search for the band edges over many further k-points): 9 s on 16 vCPUs (AMD EPYC).", "Together these used 7.7 vCPU-minutes.", "Of these, the runs added for a study of the band edges with spin–orbit coupling (methods run: r²SCAN+SOC) used 2.4 vCPU-minutes.", "A calculation may also rest on runs that weren't added for it."]}}